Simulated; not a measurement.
{"material": "amorphous B₅₉Li₂₅Y₁₆ oxide", "family": "silicate glasses and oxynitrides", "design": {"base": "B", "second": "Y", "second_percent": 16, "third": "Li", "third_percent": 25, "fourth": null, "fourth_percent": 0, "nitrogen": 0}, "nominal_atomic_percent": {"B": 26.22, "Li": 11.11, "O": 55.56, "Y": 7.11}, "method": "One cell of this glass, which learned potentials quenched from the melt and DFT then relaxed. One cell's values scatter about the glass's. Springs kept the hot anions from pairing. So fast a quench leaves more disorder than a real glass has, and the composition may really crystallise or unmix. VASP then calculated the cells in r²SCAN+rVV10 at one k-point, without spin. A cell counts as relaxed if no force is over 0.15 eV/Å. A learned potential proposes how the ions follow a strain or a field, and directions in which it slides are pinned. That can leave one cell's modulus a fifth too high. The moduli are Voigt's averages, an upper bound. Neighbours are counted within 1.32 times the cation's usual distance to its three nearest anions, and their means are over the cations. The mean bond length averages each kind of bond's median. The formation energy is from the elements' crystals and molecules, whose runs had their own cutoff and k-meshes, with no correction. The electrons' responses are plain r²SCAN's. The spectrum is of independent electrons on a finer mesh, with the empty bands raised by HSE06's shift. Tauc's line is fitted where α is 30,000 to 200,000 per cm, and no gap is given where it ends well below the cells' lowest transitions. The index is at 633 nm, from ε∞ in a finite field, with that spectrum's dispersion.", "check_against_measurements": {"summary": "Against measurements on dense films and bulk glasses of oxides and oxynitrides, this method's mean error, and its root-mean-square error in a change, were: density 1% low and 5% (45 cases); Young's modulus 18% low and 21% (29 cases); index 1% high and 3% (34 cases); dielectric constant κ 3% low and 37% (76 cases); Tauc gap 13% low and 23% (31 cases, and 1 with no value). Over amorphous materials of all sorts, they were 1% high and 2% for 50 bond lengths, and 1% high and 13% for 53 coordination numbers. No formation energy or thermal conductivity was compared.", "properties": {"density": {"bar": "met", "least_change_taken_as_resolved": "12%"}, "Young's modulus": {"bar": "missed, with an error in a change of 21% (23% among films), against a bar of 11% and 64% for predicting no change", "least_change_taken_as_resolved": "26%"}, "refractive index": {"bar": "missed, with an error in a change of 4.1% among films, against a bar of 3.5% and 19% for predicting no change", "least_change_taken_as_resolved": "7%"}, "dielectric constant κ": {"bar": "missed, with an error in a change of 37% (45% among films), against a bar of 15% and 90% for predicting no change", "least_change_taken_as_resolved": "57%"}, "Tauc gap": {"bar": "missed, with an error in a change of 23%, against a bar of 9% and 39% for predicting no change", "least_change_taken_as_resolved": "26%"}, "mean bond length": {"bar": "missed, with an error in a change of 2.7% among films, against a bar of 2% and 22% for predicting no change", "least_change_taken_as_resolved": "4%"}, "mean coordination number": {"bar": "missed, with an error in a change of 13% (15% among films), against a bar of 10% and 69% for predicting no change", "least_change_taken_as_resolved": "17%"}}}, "atoms_in_the_cell": {"B": 26, "Li": 11, "O": 55, "Y": 7}, "density_g_per_cm3": 2.782, "youngs_modulus_gpa": 62.627, "mean_coordination": 4.068, "mean_bond_length_angstrom": 1.827, "formation_energy_ev_per_atom": -2.779, "bulk_modulus_gpa": 58.783, "shear_modulus_gpa": 23.679, "failures": [], "structure_from_the_learned_potential": {"cubic_cell_side_angstrom": 10.359, "positions_angstrom": {"B": [[2.298, 0.363, 1.455], [0.498, 1.822, 5.956], [6.732, 4.091, 7.002], [0.231, 3.97, 7.269], [10.209, 4.102, 0.948], [6.478, 8.65, 0.182], [8.997, 8.987, 2.322], [8.914, 8.606, 7.132], [1.588, 10.044, 5.943], [2.22, 3.43, 8.632], [5.682, 2.039, 7.654], [8.834, 5.267, 6.114], [6.716, 8.043, 2.617], [5.659, 10.184, 5.485], [4.315, 1.348, 1.441], [4.306, 8.236, 3.053], [3.536, 5.296, 9.616], [8.319, 9.849, 9.192], [2.396, 8.794, 7.827], [3.861, 0.243, 7.053], [7.497, 3.294, 2.017], [5.613, 5.918, 8.234], [2.101, 8.478, 4.216], [8.12, 9.931, 5.22], [0.207, 7.745, 1.207], [4.055, 3.578, 2.511]], "Li": [[6.585, 7.295, 5.357], [6.54, 0.11, 3.265], [3.019, 0.965, 9.385], [7.03, 2.202, 4.797], [8.679, 1.734, 0.139], [0.098, 9.897, 0.187], [0.279, 1.262, 8.334], [5.678, 6.01, 1.882], [5.802, 0.437, 9.738], [5.839, 8.623, 7.867], [0.145, 7.531, 5.537]], "O": [[7.138, 2.207, 1.272], [7.971, 9.194, 8.004], [9.685, 4.997, 7.205], [4.441, 1.506, 7.509], [4.001, 7.182, 2.244], [0.568, 0.579, 6.49], [3.165, 3.786, 3.497], [9.54, 7.679, 2.217], [7.213, 4.553, 1.468], [1.672, 8.83, 6.691], [1.493, 7.64, 1.571], [10.082, 4.772, 10.149], [3.444, 4.033, 9.045], [10.165, 7.963, 10.306], [2.866, 0.472, 6.028], [3.417, 8.832, 3.914], [10.242, 2.75, 6.815], [8.082, 3.264, 3.272], [1.666, 7.211, 4.243], [3.705, 0.17, 1.867], [9.305, 0.375, 9.312], [4.432, 4.444, 1.562], [6.23, 2.883, 6.618], [5.329, 8.852, 9.848], [9.892, 2.787, 1.125], [6.628, 7.692, 1.145], [7.475, 9.611, 10.292], [1.66, 1.194, 2.285], [4.948, 9.758, 6.573], [5.524, 8.82, 2.998], [7.545, 4.755, 6.14], [9.655, 7.574, 7.477], [9.034, 9.069, 5.818], [4.574, 2.238, 2.48], [0.943, 2.173, 4.735], [8.373, 0.739, 4.612], [1.36, 9.64, 4.548], [6.822, 9.412, 5.352], [2.594, 5.867, 0.008], [1.426, 4.339, 7.853], [1.83, 2.224, 8.88], [0.24, 4.842, 2.123], [9.253, 5.942, 5.06], [7.744, 9.066, 2.814], [1.982, 10.107, 0.317], [6.847, 6.848, 3.381], [4.514, 1.624, 0.168], [2.287, 7.731, 8.644], [6.435, 1.931, 8.758], [4.775, 5.954, 9.398], [5.792, 6.839, 7.338], [3.235, 9.853, 8.172], [6.298, 4.647, 8.21], [9.702, 10.067, 1.974], [5.374, 0.859, 4.675]], "Y": [[5.811, 3.477, 10.292], [8.62, 5.613, 2.977], [2.219, 5.773, 2.57], [0.428, 6.396, 8.935], [3.269, 8.153, 0.194], [3.068, 1.366, 4.055], [9.892, 1.634, 3.027]]}}, "structure_relaxed_by_dft": {"cubic_cell_side_angstrom": 10.354, "positions_angstrom": {"B": [[2.298, 0.364, 1.436], [0.488, 1.82, 5.956], [6.712, 4.095, 6.991], [0.227, 3.973, 7.276], [10.195, 4.098, 0.941], [6.478, 8.647, 0.19], [8.999, 8.988, 2.329], [8.906, 8.596, 7.116], [1.571, 10.04, 5.944], [2.222, 3.429, 8.638], [5.699, 2.027, 7.655], [8.828, 5.264, 6.116], [6.715, 8.044, 2.634], [5.654, 10.174, 5.475], [4.333, 1.345, 1.435], [4.301, 8.248, 3.05], [3.527, 5.297, 9.633], [8.318, 9.836, 9.174], [2.388, 8.77, 7.818], [3.857, 0.225, 7.052], [7.502, 3.286, 2.037], [5.586, 5.927, 8.224], [2.08, 8.486, 4.2], [8.126, 9.925, 5.204], [0.215, 7.747, 1.21], [4.058, 3.582, 2.508]], "Li": [[6.513, 7.284, 5.382], [6.558, 0.143, 3.255], [3.045, 0.966, 9.366], [7.055, 2.222, 4.787], [8.649, 1.704, 0.136], [0.098, 9.901, 0.175], [0.292, 1.25, 8.324], [5.673, 6.013, 1.902], [5.817, 0.439, 9.728], [5.842, 8.632, 7.864], [0.154, 7.518, 5.548]], "O": [[7.132, 2.189, 1.3], [7.957, 9.183, 7.986], [9.661, 4.986, 7.219], [4.462, 1.473, 7.538], [4.006, 7.184, 2.244], [0.552, 0.575, 6.495], [3.175, 3.801, 3.503], [9.542, 7.68, 2.221], [7.213, 4.547, 1.478], [1.657, 8.816, 6.683], [1.502, 7.655, 1.576], [10.065, 4.779, 10.14], [3.442, 4.035, 9.061], [10.16, 7.962, 10.301], [2.852, 0.479, 6.039], [3.391, 8.856, 3.883], [10.236, 2.757, 6.807], [8.094, 3.269, 3.29], [1.657, 7.214, 4.239], [3.713, 0.162, 1.845], [9.306, 0.37, 9.284], [4.434, 4.441, 1.546], [6.226, 2.875, 6.607], [5.329, 8.857, 9.849], [9.859, 2.784, 1.113], [6.628, 7.688, 1.158], [7.491, 9.593, 10.283], [1.673, 1.206, 2.269], [4.93, 9.73, 6.55], [5.526, 8.824, 3.017], [7.531, 4.77, 6.143], [9.646, 7.56, 7.465], [9.038, 9.062, 5.803], [4.558, 2.233, 2.481], [0.945, 2.163, 4.735], [8.376, 0.742, 4.593], [1.347, 9.652, 4.541], [6.827, 9.412, 5.36], [2.583, 5.861, 0.04], [1.426, 4.342, 7.859], [1.83, 2.22, 8.88], [0.242, 4.832, 2.121], [9.278, 5.919, 5.058], [7.746, 9.069, 2.823], [1.981, 10.095, 0.301], [6.845, 6.845, 3.4], [4.533, 1.632, 0.162], [2.29, 7.699, 8.631], [6.469, 1.942, 8.757], [4.753, 5.976, 9.396], [5.774, 6.847, 7.324], [3.229, 9.825, 8.169], [6.249, 4.643, 8.193], [9.704, 10.067, 1.966], [5.37, 0.861, 4.671]], "Y": [[5.829, 3.487, 10.291], [8.622, 5.62, 2.982], [2.222, 5.768, 2.566], [0.424, 6.396, 8.925], [3.271, 8.145, 0.19], [3.069, 1.348, 4.055], [9.902, 1.642, 3.017]]}}, "run_times": ["melt and quench on the learned potential PET-MAD-S 1.6 (with VASP's single points, to correct its pressure), 6 runs (99 atoms): 3,677 to 9,849 s each on 4 vCPUs (AMD EPYC, Intel Xeon).", "r²SCAN+rVV10 relaxation in VASP, 6 runs (99 atoms): 285 to 474 s each on 16 vCPUs (AMD EPYC, Intel Xeon).", "r²SCAN response to a field in VASP, 4 runs (99 atoms): 667 to 1,042 s each on 16 vCPUs (AMD EPYC, Intel Xeon).", "r²SCAN+rVV10 force constants in VASP, 4 runs (99 atoms): 358 to 979 s each on 16 vCPUs (AMD EPYC, Intel Xeon).", "r²SCAN+rVV10 elastic constants in VASP, 6 runs (99 atoms): 725 to 1,214 s each on 16 vCPUs (AMD EPYC, Intel Xeon).", "HSE06 levels in VASP, 4 runs (99 atoms): 133 to 229 s each on 16 vCPUs (AMD EPYC, Intel Xeon).", "r²SCAN optical spectrum in VASP, 4 runs (99 atoms): 317 to 560 s each on 16 vCPUs (AMD EPYC, Intel Xeon)."]}